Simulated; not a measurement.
{"formula": "GeSiS3", "space_group": "P2_1/c", "property": "point defect", "of": {"defect": "Ge vacancy"}, "method": {"name": "HSE06 supercell at one k-point, with the atoms held where r²SCAN+rVV10 left them after a search in PBEsol, and corrected for its size", "program": "VASP 6.6.1, with our DFT code for the band gap and the permittivities, and pydefect 0.10.1 for the correction", "known_error": "This sort of defect wasn't checked systematically, but donors' levels deeper than 0.1 eV were 0.3 eV from measured ones on average, and anion vacancies' 0.5 eV; it binds localised holes less deeply than our study in r²SCAN, by up to 2 eV in the widest gaps."}, "notes": ["Charges from +2 to −2 were calculated, in a supercell of 60 atoms whose images lie 10.5 Å apart. There, at one mean-value k-point, away from Γ, VASP relaxed 36 defect structures with PBEsol, and then, with r²SCAN+rVV10, the best at each charge that the defect held. A relaxation stops, often at its first step in the second functional, once it is predicted to gain under 4 meV more in the first or 8 meV in the second, and that gain is counted. One that runs out of steps may have up to 50 meV left. The size correction (after Kumagai and Oba) uses a static permittivity of 5.9 to 14.5 by axis.", "The remaining notes are on the crystal's structure and ground state.", "The gap in r²SCAN+rVV10 is typically 20 to 30% too narrow, by our tests."], "caution": "Some of these results are doubtful; see the notes after them.", "values": {"host_band_gap_eV": 2.9, "stable_charges": [0, -2], "further_charges_may_be_stable": true, "transition_levels": [{"charges": "0/-2", "above_valence_band_eV": 1.18, "below_conduction_band_eV": 1.71}]}, "structure": {"cell": {"a": 7.05, "b": 10.491, "c": 6.562, "beta": 107.14}, "sites": [["Ge", "4e", 0.1244, 0.0429, 0.2774], ["Si", "4e", 0.3083, 0.7245, 0.4861], ["S", "4e", 0.0492, 0.664, 0.9], ["S", "4e", 0.2169, 0.5296, 0.4398], ["S", "4e", 0.5084, 0.7355, 0.8039]], "relaxed_in": "r²SCAN+rVV10", "starting_structure": "a calculated one from the Alexandria database"}, "ground_state": {"method": "r²SCAN+rVV10", "program": "our DFT code", "energy_above_hull_meV_per_atom": 26, "magnetic_order": "none"}, "notes_on_the_results": {"notes": ["VASP then ran HSE06 on four of the defect's structures and on the perfect cell, with the atoms held. Those are the states that were stable in r²SCAN or might become so, and the hybrid hasn't tested any other charge. The valence-band top is the perfect cell's highest level, moved by r²SCAN's step from its k-point to the true top, and the gap of 2.9 eV is HSE06's by our DFT code.", "As the Fermi level rises through the gap, the defect's charge goes from 0 to −2. (0/−2) lies 1.18 eV above the valence-band top and 1.71 eV below the conduction-band bottom. It takes more than one electron at once, but there the charge −1 lies 0.02 eV higher, so near that a negative U isn't shown. No positive state was found to be stable in the gap.", "Counting from the valence-band top, the study from r²SCAN+rVV10's energies, in the same gap, has (0/−1) unsettled at 0.68 eV; (−1/−2) at 1.37 eV. That study's energy at a charge of −1 isn't plain r²SCAN's, whose self-interaction tends to spread a carrier. The trapped hole's energy is taken from its orbital, as calculated in the same structure without that carrier.", "At a charge of −2, its 3 nearest S (at first 2.41 to 2.60 Å away) move by under 0.05 Å on average. At a charge of 0, its 3 nearest S (at first 2.41 to 2.60 Å away) move about 0.05 Å inwards, and two S have formed a bond of 2.09 Å.", "With self-interaction taken out, the study in r²SCAN traps a hole 1.37 eV from the valence-band top, at a charge of −1. Methods can differ by half an eV or more on such a carrier, even on one structure.", "At a charge of +2 at least one starting structure didn't settle, or rearranged the whole cell, and is left out. At a charge of 0 or above, the vacancy's holes can bond the anions around it in many ways. So further starting structures brought those anions together, or moved one towards the empty site. The most promising new structures, if any, were also relaxed in r²SCAN+rVV10, and count where it finds them clearly lower. A still lower one isn't ruled out. At a charge of +2, r²SCAN+rVV10's own state would be stable. It is left out, since this method can't put a further hole's energy on the same footing as the trapped first one's, so the defect may well turn positive.", "HSE06 often makes so wide a gap too narrow, by a few tenths of an eV or, in the widest, by over 2 eV, so levels may lie further from one edge or both than is given, and one just inside the true gap may be missed."]}, "run_times": {"this_property": ["Our DFT code, r²SCAN single point, 2 runs (20 atoms): 10 s (24 k-points) and 17 s (90 k-points) on 4 vCPUs (Intel Xeon 6975P-C).", "Our DFT code, r²SCAN single point with band energies, 3 runs (20 atoms, 24 k-points): from 11 s (bands at 17 k-points) to 36 s (bands at 78 k-points) on 4 vCPUs, summing to 65 s.", "Our DFT code, r²SCAN single point with band energies (20 atoms, 48 k-points, bands at 4 k-points): 3 s on one H100 GPU.", "Our DFT code, HSE06 single point with band energies (20 atoms, 24 k-points, bands at 2 k-points): 3.9 min on 16 vCPUs (AMD EPYC).", "Our DFT code, r²SCAN DFPT Γ-point phonons, permittivity and Born charges with their ground state (20 atoms, 32 k-points, further k-points of its own for the field's response): 2.5 min on 4 vCPUs (AMD EPYC 9R45).", "pydefect, finite-size charge corrections, 41 runs: 2 to 8 s each on 4 vCPUs (AMD EPYC), summing to 2.0 min.", "Its runs, timed or not, include those on the perfect crystal, and the semilocal search for the defect's structures."]}}